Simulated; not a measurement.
{"formula": "Li3Bi", "space_group": "Fm-3m", "property": "infrared spectrum", "method": {"name": "r²SCAN, from the harmonic vibrations at Γ and the Born charges", "program": "dft", "known_error": "In our tests of r²SCAN on 200 measured infrared and Raman lines of 41 crystals, half of the frequencies were within 1.6% and nine in ten within 7%, soft ones worst, but no intensity was compared with a measurement."}, "notes": ["By symmetry, the optical modes are T2g, seen in Raman spectra alone; and 2T1u, seen in infrared spectra alone.", "Only a few kinds of bond are examined in naming a mode's motion, so it may also stretch others.", "The lines are at their harmonic, transverse frequencies. Stability away from Γ wasn't calculated. Intensities are areas, averaged over directions and for a mole of the formula as it's written. A relative one has the largest as 100, and is null where symmetry forbids the line. Only the main shares of the kinetic energy are given.", "The remaining notes are on the crystal's structure and ground state.", "A real form can lie above another if it is made at high pressure or temperature. DFT can also misrank two forms, as r²SCAN puts rutile above anatase, and hcp Co above bcc.", "Without spin–orbit coupling, the gap in r²SCAN of a compound of Pb, Bi or Po can be far wider than the real one, as it is in PbTe and Bi₂Te₃.", "With spin–orbit coupling a gap in r²SCAN is usually too narrow, so it needn't be nearer the real one than the gap without."], "caution": "Some of these results are doubtful; see the notes after them.", "structure": {"cell": {"a": 6.701}, "sites": [["Li", "4a", 0, 0, 0], ["Li", "8c", 0.25, 0.25, 0.25], ["Bi", "4b", 0.5, 0.5, 0.5]], "relaxed_in": "r²SCAN", "starting_structure": "a calculated one from the Materials Project"}, "values": {"infrared_active_lines": 2, "strongest_line_cm-1": 155, "its_intensity_km_per_mol": 1528, "total_intensity_km_per_mol": 1561, "highest_polar_longitudinal_frequency_cm-1": 317, "lines": [{"frequency_cm-1": 155, "symmetry": "T1u", "relative_intensity": 100, "raman_active": false, "kinetic_energy": "Li 93%", "motion": "stretches Li–Bi"}, {"frequency_cm-1": 315, "symmetry": "T2g", "relative_intensity": null, "raman_active": true, "kinetic_energy": "Li 100%"}, {"frequency_cm-1": 315, "symmetry": "T1u", "relative_intensity": 2, "raman_active": false, "kinetic_energy": "Li 98%"}]}, "ground_state": {"method": "r²SCAN", "program": "dft", "energy_above_hull_meV_per_atom": 7, "magnetic_order": "none"}, "notes_on_the_results": {"notes": ["The Born charges, as means over directions and each element's atoms, are 0.99 for Li and −2.98 for Bi. A line's dipole needn't follow from the mean Born charges, since their principal values run from 0.72 to 1.54 for Li. A flat surface's strongest phonon polariton, at which the permittivity is −1, lies at 230 cm⁻¹.", "Spin–orbit coupling more than halves the gap in r²SCAN, so these values, which leave it out, may be far off.", "The remaining notes are on the crystal's structure and ground state.", "The crystal lies 7 meV per atom above another structure of this formula, one from the Materials Project in space group P6_3/mmc."]}, "run_times": {"this_property": ["r²SCAN DFPT Γ-point phonons, permittivity and Born charges with their ground state (4 atoms, 6×6×6 k-mesh, 8×8×8 k-mesh for the density and further k-points of its own for the field's response): 19 s on 4 vCPUs (Intel Xeon).", "r²SCAN DFPT Γ-point phonons with their ground state (4 atoms, 9×9×9 k-mesh): 7 s on 16 vCPUs (AMD EPYC).", "Together these used 3.1 vCPU-minutes."]}}